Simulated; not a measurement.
{"formula": "LiBiGe3Te5", "space_group": "R3m", "property": "band gap", "method": {"name": "HSE06, without phonons or spin–orbit coupling, but for the values that name the coupling", "program": "dft", "known_error": "In our tests on 56 compounds of Tl, Pb or Bi, HSE06 without spin–orbit coupling missed the measured gap by 0.5 eV on average, and was usually too wide."}, "notes": ["HSE06's band edges were sought on its k-mesh, at points where the ground state's bands lie at or near their edges, and where its own levels pointed to a narrower gap. So a place that symmetry doesn't fix is usually taken from those bands, and is only rough.", "The change that spin–orbit coupling makes to the gap is from HSE06 made self-consistent with it.", "The gap with the coupling is the one to compare with measurement.", "In our tests on 16 gaps under 4 eV, HSE06 with the coupling was 0.2 eV narrower than measured on average, and it can be 1 eV narrower in an ionic crystal.", "Coordinates of k are in the reciprocal axes of the conventional cell.", "The remaining notes are on the crystal's structure and ground state.", "The ground state's two gaps alone don't show whether spin–orbit coupling has inverted the bands."], "caution": "Some of these results are doubtful; see the notes after them.", "values": {"band_gap_eV": 1.13, "gap_type": "indirect", "valence_top_at": "near k = (0, 0.12, 0.61)", "conduction_bottom_at": "zone-boundary point k = (0, 0.5, 1)", "least_direct_gap_eV": 1.23, "least_direct_gap_at": "near k = (0.04, 0.03, 1.48)", "band_gap_with_spin_orbit_eV": 0.28, "least_direct_gap_with_spin_orbit_eV": 0.4}, "structure": {"cell": {"a": 4.247, "c": 53.469}, "sites": [["Li", "3a", 0, 0, 0], ["Bi", "3a", 0, 0, 0.3994], ["Ge", "3a", 0, 0, 0.2047], ["Ge", "3a", 0, 0, 0.6033], ["Ge", "3a", 0, 0, 0.8056], ["Te", "3a", 0, 0, 0.1013], ["Te", "3a", 0, 0, 0.2974], ["Te", "3a", 0, 0, 0.4998], ["Te", "3a", 0, 0, 0.6959], ["Te", "3a", 0, 0, 0.8986]], "relaxed_in": "r²SCAN+rVV10", "starting_structure": "a calculated one, made by putting other elements into a structure from the Materials Project or the Crystallography Open Database and relaxing it with the learned potential PET-OMat"}, "ground_state": {"method": "r²SCAN+rVV10", "program": "dft", "energy_above_hull_meV_per_atom": 41, "band_gap_eV": 0.92, "band_gap_with_spin_orbit_eV": 0.2, "magnetic_order": "none"}, "notes_on_the_results": {"notes": ["In so narrow a gap the coupling may have inverted the bands, which this calculation doesn't check."]}, "run_times": {"this_property": ["HSE06 single point with band energies, 2 runs (10 atoms): 30 s (49 k-points, bands at 6 k-points) and 88 s (64 k-points, bands at 5 k-points) on 16 vCPUs.", "HSE06+SOC single point with band energies, 6 runs (10 atoms, 49 k-points): from 3.1 min (bands at 8 k-points) to 15 min (bands at 4 k-points) on 32 vCPUs, summing to 37 min.", "Together these used 20 vCPU-hours."]}}